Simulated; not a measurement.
{"formula": "UBr2F2", "space_group": "C2/m", "property": "Bader charges", "method": {"name": "r²SCAN+rVV10, with Bader's analysis of the density", "program": "our DFT code", "known_error": "In our tests on over 100 crystals, our DFT code's and VASP's mean charges of an element differed by 0.01 e in the median, and by about 0.3 e at most, in perchlorates, where our DFT code's match a calculation with all the electrons."}, "notes": ["A Bader charge is not an oxidation state: in a salt it's usually smaller, and in an alloy it also counts how the atoms share the space.", "Our own script averages the atoms' charges, and gives any maximum of the density on a bond between two like atoms of a non-metal or metalloid to those atoms.", "The values leave out spin–orbit coupling.", "The remaining notes are on the crystal's structure and ground state.", "A partly filled 5f shell has several states in r²SCAN, and a calculation can end in one that is up to 0.1 eV per atom above the lowest, with another gap and another ranking of the magnetic orders.", "The ground state's moments on uranium are the spins alone, without the orbital moments that spin–orbit coupling brings. The real moments on uranium, and their order, may be quite different, or they may vanish.", "r²SCAN puts the filled 5f levels of uranium too high and the empty ones too low, so the real gap may be much wider than r²SCAN's, as it was by 1.5 to 2 eV in our tests of three dioxides.", "With spin–orbit coupling a gap in r²SCAN+rVV10 is usually too narrow, so it needn't be nearer the real one than the gap without.", "r²SCAN+rVV10 can choose the wrong magnetic order, or give one to a crystal that really has none."], "caution": "The crystal's structure or ground state is in some doubt; see the notes after the results.", "structure": {"cell": {"a": 10.444, "b": 7.148, "c": 7.014, "beta": 90.38}, "sites": [["U", "4i", 0.2053, 0, 0.427], ["Br", "4i", 0.0499, 0, 0.7552], ["Br", "4i", 0.3363, 0, 0.1023], ["F", "8j", 0.1608, 0.3076, 0.3986]], "relaxed_in": "r²SCAN+rVV10", "starting_structure": "a calculated one, made by putting other elements into a structure from the Materials Project or the Crystallography Open Database and relaxing it with the learned potential PET-OMat"}, "values": {"mean_charges_e": {"U": 2.55, "Br": -0.55, "F": -0.73}, "mean_basin_volumes_Å3": {"U": 18.1, "Br": 39.8, "F": 16.0}}, "ground_state": {"method": "r²SCAN+rVV10", "program": "our DFT code", "energy_above_hull_meV_per_atom": 55, "magnetic_order": "ferromagnetic", "kind_of_order_is_decided_in_this_method": false}, "notes_on_the_results": {"notes": ["The remaining notes are on the crystal's structure and ground state.", "The crystal's relaxation moved far from the starting structure.", "The magnetic order is undecided, since the lowest states are too close to rank with confidence."]}, "run_times": {"this_property": ["Our DFT code, r²SCAN+rVV10 single point with Bader charges (10 atoms, 196 k-points, spin-polarised): 52 s on 16 vCPUs (Intel Xeon)."]}}